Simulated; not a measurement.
{"material": "amorphous Ta₅₀N₂₈B₂₂", "nominal_atomic_percent": {"B": 22.0, "N": 28.0, "Ta": 50.0}, "how_its_cells_were_made": "The learned potential PET-MAD-S 1.6 cooled 6 melts of about 100 atoms (starting temperature 4400 to 4500 K) at 120 K/ps, with its pressure corrected to DFT's, to 45% of their starting temperature, and then to 300 K in a few ps. VASP, in r²SCAN at one k-point, without spin, then relaxed each glass's atoms and volume at 0 K. Springs keep nitrogen atoms from pairing while a cell is hot, so a real melt might lose that nitrogen as gas. So fast a quench leaves more disorder than a real glass has, and the composition may really crystallise or unmix.", "cell": "Number 5 of 6. One cell's values scatter about the glass's.", "atoms_in_the_cell": {"B": 22, "N": 28, "Ta": 50}, "structure": {"method": "A learned potential's quench, relaxed in r²SCAN by VASP.", "cubic_cell_side_angstrom": 10.707, "positions_angstrom": {"B": [[0.87, 5.92, 2.26], [6.07, 1.29, 8.94], [10.35, 1.13, 9.31], [6.1, 5.54, 7.8], [10.44, 4.15, 10.56], [8.46, 7.35, 6.76], [1.15, 9.15, 0.42], [8.94, 4.76, 9.93], [6.94, 6.81, 7.09], [10.63, 8.84, 1.63], [7.42, 8.53, 10.61], [9.22, 8.23, 5.55], [10.4, 9.88, 3.19], [0.66, 5.59, 4.04], [1.87, 6.86, 3.37], [7.65, 9.37, 8.99], [2.24, 0.86, 2.16], [6.84, 2.44, 9.89], [2.58, 6.31, 1.9], [1.7, 2.42, 1.98], [10.33, 5.58, 9.51], [5.69, 8.55, 4.55]], "N": [[5.55, 0.05, 6.58], [4.53, 3.49, 2.87], [10.07, 2.79, 4.0], [9.66, 4.44, 6.55], [2.5, 6.63, 9.41], [8.77, 0.35, 1.03], [0.95, 7.66, 7.2], [2.7, 0.5, 7.1], [3.93, 3.4, 8.09], [3.01, 8.22, 5.95], [2.3, 10.4, 4.44], [5.09, 1.04, 1.13], [1.24, 2.9, 7.29], [3.1, 3.97, 10.47], [3.03, 1.03, 9.68], [6.52, 4.78, 1.37], [5.05, 2.88, 5.65], [6.34, 8.28, 3.15], [7.47, 10.7, 3.58], [3.98, 5.54, 4.79], [4.15, 9.11, 9.64], [7.19, 2.86, 3.64], [2.36, 2.68, 4.65], [8.46, 6.92, 2.55], [7.67, 5.04, 4.7], [5.09, 6.27, 10.47], [7.43, 2.22, 6.59], [3.96, 9.01, 1.98]], "Ta": [[8.94, 2.42, 0.04], [3.56, 7.63, 0.3], [2.99, 8.11, 7.97], [10.32, 6.33, 6.32], [4.38, 4.84, 1.21], [4.04, 9.87, 5.45], [0.26, 0.53, 1.19], [0.77, 1.19, 3.92], [8.45, 6.95, 8.98], [1.45, 2.48, 10.32], [10.33, 7.58, 3.58], [4.02, 5.33, 8.76], [4.38, 10.62, 8.29], [6.19, 2.69, 1.66], [1.53, 10.4, 9.21], [9.72, 6.51, 0.9], [4.48, 2.46, 10.02], [10.69, 3.7, 2.18], [0.62, 7.59, 9.34], [3.7, 1.66, 3.52], [8.24, 1.01, 8.07], [8.56, 3.23, 5.35], [4.92, 6.92, 6.17], [5.56, 10.25, 2.69], [6.5, 6.88, 1.39], [8.04, 4.77, 2.7], [8.19, 9.19, 2.22], [8.99, 10.4, 5.01], [1.96, 9.22, 2.74], [6.75, 4.71, 9.97], [3.12, 2.38, 6.57], [6.89, 9.13, 6.72], [0.42, 0.95, 7.05], [2.24, 6.34, 5.56], [5.79, 7.75, 9.09], [6.39, 1.1, 5.06], [5.63, 4.35, 4.48], [9.5, 9.52, 10.34], [5.94, 3.1, 7.64], [3.46, 10.59, 0.72], [10.23, 3.44, 8.28], [6.87, 0.22, 0.08], [9.75, 9.12, 7.59], [1.64, 5.34, 0.13], [8.67, 1.6, 2.8], [4.28, 7.23, 3.15], [0.98, 9.17, 5.54], [2.62, 4.47, 3.37], [0.7, 3.7, 5.49], [7.5, 7.06, 4.55]]}}, "density": {"method": "The volume that VASP's r²SCAN gave after the learned potential's quench.", "known_error": "Against 31 measured amorphous metals it was 3% high on average, and its root-mean-square error in a change was 9%.", "g_per_cm3": 13.1}, "resistivity": {"method": "Calculated by the Kubo–Greenwood formula, in r²SCAN without spin, by our plane-wave PAW DFT code, at 500 eV on a shifted 3×3×3 mesh. The formula's delta function is broadened to a half-width of 0.1 eV at 1/e of its height. The conductivity is averaged over the axes. The structure is VASP's relaxed one, with no thermal motion, so the temperature enters only by the Fermi function. Spin–orbit coupling, localisation beyond the cell, and a real sample's impurities, voids and surfaces are left out.", "known_error": "It narrowly missed our bar on 93 measured amorphous metals with under 40% of Mn, Fe and Co. It was about 10% low on average, and the root-mean-square error of the logarithm was 26% (32% among films), against 53% for one constant. By a split made afterwards, the 71 that are based on transition metals give 21% against 28%, with 83% of clearly different pairs in the right order, where our bar is 85%. All ten that measure over 300 µΩ cm came out at 0.4 to 0.7 of that. Only one of the 93 held nitrogen, and none was a boride or phosphide of an early transition metal.", "cautions": ["Some of these results are doubtful; see the notes after them."], "at_300_k_microohm_cm": 256.0, "at_other_broadenings_microohm_cm": {"0.05 eV": 327.0, "0.2 eV": 227.0, "0.4 eV": 220.0}, "notes_on_the_results": {"cautions": ["In this cell, the program found no broadening at which the conductivity is level at 300 K.", "Halving or doubling the broadening changes it by over a fifth, so it isn't converged.", "The ten checked alloys that were calculated at over 200 µΩ cm came out at 0.5 to 1.4 of their measured values, and mostly too low."]}}, "density_of_states": {"method": "Our sums over the same levels, in r²SCAN without spin, by our plane-wave PAW DFT code, each broadened by exp(−x²/s²) with s = 0.15 eV, and counting both spins.", "known_error": "It wasn't checked against measurements. A measured Sommerfeld coefficient is larger than the bare one, by the electrons' coupling to vibrations and spins.", "at_the_fermi_level_per_ev_and_atom": 0.3}, "run_times": ["r²SCAN ground state and Kubo–Greenwood sums in our DFT code (100 atoms): 137 s on 16 vCPUs (AMD EPYC)."]}